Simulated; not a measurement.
{"formula": "K3TlTe2", "space_group": "Ibam", "property": "electric field gradients and quadrupole couplings", "method": {"name": "r²SCAN+rVV10", "program": "dft", "known_error": "In our tests on 74 crystals, 83 quadrupole couplings of various elements lay typically 10% from the measured ones, and within 25% four times in five, though small ones can be far off."}, "notes": ["The gradients are for atoms at rest. Vzz is the tensor's principal value of largest size. A coupling is the size of eQVzz/h, for the isotope's tabulated quadrupole moment Q (Stone, IAEA, INDC(NDS)-0833, 2021). A site's number counts its element's sites in the structure's order.", "Spin–orbit coupling is left out, which can move the gradients at and beside Tl and Te. In our tests it moved some heavy elements' by next to nothing, and Bi's in Bi₂Se₃ by over half.", "We haven't compared a gradient at Tl with measurement, so the known error doesn't cover it.", "The remaining notes are on the crystal's structure and ground state.", "The gap in r²SCAN+rVV10 is typically 20 to 30% too narrow, by our tests."], "structure": {"cell": {"a": 7.218, "b": 17.94, "c": 7.24}, "sites": [["K", "4a", 0, 0, 0.25], ["K", "8j", 0.2369, 0.3211, 0], ["Tl", "4b", 0.5, 0, 0.25], ["Te", "8j", 0.251, 0.6268, 0]], "relaxed_in": "r²SCAN+rVV10", "starting_structure": "a calculated one from the Alexandria database"}, "values": {"sites": {"K1": {"Vzz_1e21_V_per_m2": -1.8, "asymmetry": 0.74, "Vzz_axis": "along b", "isotope": "39K", "quadrupole_coupling_size_MHz": 2.62, "highest_NQR_line_MHz": 1.42}, "K2": {"Vzz_1e21_V_per_m2": 0.85, "asymmetry": 0.19, "Vzz_axis": "at 15° to its shortest bond (to Te)", "isotope": "39K", "quadrupole_coupling_size_MHz": 1.24, "highest_NQR_line_MHz": 0.626}, "Tl": {"Vzz_1e21_V_per_m2": -6.27, "asymmetry": 0.38}, "Te": {"Vzz_1e21_V_per_m2": 10.3, "asymmetry": 0.79}}}, "ground_state": {"method": "r²SCAN+rVV10", "program": "dft", "energy_above_hull_meV_per_atom": 36, "magnetic_order": "none"}, "run_times": {"this_property": ["r²SCAN+rVV10 single point with electric field gradients (12 atoms, 75 k-points): 35 s on 4 vCPUs (Intel Xeon)."]}}